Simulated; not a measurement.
{"formula": "AgB2PO6", "space_group": "C2/c", "property": "band gap under pressure", "method": {"name": "r²SCAN+rVV10, from cells of slightly less and more volume with the shape and atoms relaxed, at 0 K", "program": "dft", "known_error": "In our tests of r²SCAN on nine mostly stiff crystals without moments, the gap's dE/d ln V was on average 1.0 eV from the measured one and its dE/dP 7 meV per GPa, though a soft crystal's error per GPa can be many times that."}, "notes": ["The remaining notes are on the crystal's structure and ground state.", "r²SCAN+rVV10 puts Cu's and Ag's filled d levels too high, so such a compound's gap is typically 0.8 to 1.5 eV too narrow, and can close."], "values": {"gap_slope_with_pressure_meV_per_GPa": 97.1, "gap_slope_with_log_volume_eV": -3.74, "least_direct_gap_slope_with_log_volume_eV": -3.46, "hydrostatic_bulk_modulus_GPa": 38.5}, "structure": {"cell": {"a": 9.995, "b": 10.351, "c": 4.627, "beta": 111.7}, "sites": [["Ag", "4e", 0, 0.0742, 0.25], ["B", "8f", 0.191, 0.4533, 0.0667], ["P", "4e", 0, 0.7258, 0.25], ["O", "8f", 0.0792, 0.3698, 0.032], ["O", "8f", 0.1097, 0.199, 0.6701], ["O", "8f", 0.2416, 0.4727, 0.8293]], "relaxed_in": "r²SCAN+rVV10", "starting_structure": "a calculated one from the Alexandria database"}, "ground_state": {"method": "r²SCAN+rVV10", "program": "dft", "energy_above_hull_meV_per_atom": 105, "band_gap_eV": 2.54, "magnetic_order": "none"}, "notes_on_the_results": {"notes": ["With 2% less and more volume (steps of 0.02 in ln V), and the shape and atoms relaxed, the pressure changes by +0.81 and −0.72 GPa, which is a bulk modulus of 38.5 GPa. Each 1% of volume changes a by 0.79%, b by 0.10% and c by 0.20%, and the angles too.", "The r²SCAN+rVV10 gap changes by +79 meV when squeezed and by −71 meV when stretched, so dE/d ln V is −3.74 eV and dE/dP is 97.1 meV per GPa.", "The least direct gap changes by +73 meV when squeezed and by −66 meV when stretched, so its dE/d ln V is −3.46 eV and its dE/dP is 89.9 meV per GPa."]}, "run_times": {"this_property": ["r²SCAN+rVV10 relaxation in a fixed cell, 7 runs (20 atoms, 192 k-points): from 12 s (1 step) to 74 s (7 steps) on 16 vCPUs, summing to 3.6 min.", "r²SCAN+rVV10 single point with band energies, 3 runs (20 atoms, 45 k-points): from 6 s (bands at 60 k-points) to 9 s (bands at 62 k-points) on 16 vCPUs, summing to 21 s.", "Together these used 63 vCPU-minutes."]}}